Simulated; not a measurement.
{"formula": "La5In2Ge2", "space_group": "Cmce", "property": "relaxed structure and formation energy", "method": {"name": "r²SCAN", "program": "dft", "known_error": "On alloys and other crystals with few anions or none in our tests, it missed measured formation enthalpies by 0.05 eV per atom and volumes by 1.5% on average. Its competing phases and elements may have used any of our builds. Put on one zero, their energies agreed within 0.13 meV per atom in nine of ten, but about one magnetic run in fifty ended in another state."}, "notes": ["A learned potential took the relaxation's first steps, and DFT finished it. No distortion of lower symmetry was looked for, except any that an order of spins or orbitals brings, so the crystal may be unstable against one.", "The hull is built from a list of measured and predicted phases of these elements, in the same method. Most of those were relaxed by a learned potential and then loosely by DFT, which in a few left the potential's cell as it was.", "The states at the Fermi level are averaged over about 0.1 eV.", "A label such as La1 counts that element's sites, in the structure's order.", "The formation energy is relative to double hcp La, tetragonal In and diamond Ge.", "Our list of phases has no other structure of this formula, so none was compared."], "caution": "Some of these results are doubtful; see the notes after them.", "values": {"formation_energy_eV_per_atom": -0.716, "energy_above_hull_meV_per_atom": 90, "cohesive_energy_eV_per_atom": 4.29, "band_gap_eV": 0.0, "states_at_fermi_level_per_eV_per_atom": 0.87, "unenhanced_sommerfeld_coefficient_mJ_per_K2_per_mol_of_atoms": 2.05, "density_g_per_cm3": 6.35, "volume_Å3_per_atom": 31.1, "magnetic_order": "antiferromagnetic", "kind_of_order_is_decided_in_this_method": false, "net_moment_μB_per_formula_unit": 0.0, "dimensions_of_bonding": 3, "is_polar": false, "nearest_neighbours_Å": {"Ge–Ge": 2.79, "La–Ge": 3.14, "La–In": 3.3}, "neighbours": {"La1": "4 Ge at 3.28 Å, 2 In at 3.59 Å and 8 La (4 at 3.64 and 4 at 3.73 Å)", "La2": "3 Ge (1 at 3.14, 1 at 3.29 and 1 at 3.31 Å), 3 In (1 at 3.30, 1 at 3.32 and 1 at 3.40 Å) and 2 La at 3.64 and 3.73 Å", "In": "7 La at 3.30 to 3.59 Å", "Ge": "1 Ge at 2.79 Å and 8 La at 3.14 to 3.31 Å"}, "lowest_mixture_of_other_formulas": [{"formula": "La4Ge3", "space_group": "I-43d", "share_of_atoms": 0.518, "formation_energy_eV_per_atom": -0.974, "structure_is_by_analogy": true}, {"formula": "LaIn", "space_group": "I4/mmm", "share_of_atoms": 0.333, "formation_energy_eV_per_atom": -0.66, "structure_is_from": "our own calculations"}, {"formula": "La5In3", "space_group": "I4/mcm", "share_of_atoms": 0.148, "formation_energy_eV_per_atom": -0.547, "structure_is_by_analogy": true}], "energy_above_that_mixture_meV_per_atom": 90}, "structure": {"cell": {"a": 16.561, "b": 8.162, "c": 8.283}, "sites": [["La", "4a", 0, 0, 0], ["La", "16g", 0.1282, 0.1849, 0.3227], ["In", "8d", 0.2167, 0, 0], ["Ge", "8f", 0, 0.1176, 0.6219]], "relaxed_in": "r²SCAN", "before_relaxation": {"source": "a calculated one from the Alexandria database", "space_group": "Cmce", "cell": {"a": 16.648, "b": 8.118, "c": 8.232}, "sites": [["La", "4a", 0, 0, 0], ["La", "16g", 0.1276, 0.1885, 0.3195], ["In", "8d", 0.2199, 0, 0], ["Ge", "8f", 0, 0.1158, 0.6194]]}}, "notes_on_the_results": {"notes": ["The magnetic order is undecided, since the lowest states are too close to rank with confidence. DFT often gives a metal weak moments that the real one lacks, so this one's may not be real."]}, "run_times": {"relaxation_and_ground_state": ["The learned potential PET-MAD, first guess at the structure, which DFT may not use (18 atoms): 9 s on 4 vCPUs (AMD EPYC).", "r²SCAN single point, 2 runs (18 atoms): 29 s (72 k-points, light settings) and 89 s (3×3×3 k-mesh, spin-polarised) on 4 vCPUs (Intel Xeon).", "r²SCAN single point, 16 runs: from 12 s (18 atoms, 192 k-points) to 3.4 min (36 atoms, 96 k-points, spin-polarised) on 16 vCPUs, summing to 20 min.", "r²SCAN relaxation, 5 runs: from 28 s (18 atoms, 90 k-points, 7 steps) to 6.7 min (36 atoms, 96 k-points, spin-polarised, 2 steps) on 16 vCPUs, summing to 21 min.", "r²SCAN single point with band energies (36 atoms, 96 k-points, bands at 56 k-points, spin-polarised): 9.3 min on 16 vCPUs (Intel Xeon).", "Together these used 13 vCPU-hours."]}}